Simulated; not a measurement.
{"formula": "Tl3TaS4", "space_group": "I-43m", "property": "band gap", "method": {"name": "HSE06, without phonons or spin–orbit coupling, but for the values that name the coupling", "program": "dft", "known_error": "In our tests on 56 compounds of Tl, Pb or Bi, HSE06 without spin–orbit coupling missed the measured gap by 0.5 eV on average, and was usually too wide."}, "notes": ["The change that spin–orbit coupling makes to the gap is from HSE06 made self-consistent with it.", "In our tests on 16 gaps under 4 eV, HSE06 with the coupling was 0.2 eV narrower than measured on average, and it can be 1 eV narrower in an ionic crystal."], "structure": {"cell": {"a": 7.652}, "sites": [["Tl", "6b", 0, 0.5, 0.5], ["Ta", "2a", 0, 0, 0], ["S", "8c", 0.1718, 0.1718, 0.1718]], "relaxed_in": "r²SCAN+rVV10", "starting_structure": "a measured one from the Crystallography Open Database"}, "values": {"band_gap_eV": 3.23, "gap_type": "indirect", "valence_top_at": "N", "conduction_bottom_at": "H", "least_direct_gap_eV": 3.27, "least_direct_gap_at": "N", "band_gap_with_spin_orbit_eV": 2.68, "least_direct_gap_with_spin_orbit_eV": 2.93}, "measured": ["Measured: band gap 2.6 eV.", "Measured: optical gap 2.6 eV (optical transmittance edge)."], "ground_state": {"method": "r²SCAN+rVV10", "program": "dft", "energy_above_hull_meV_per_atom": 0, "band_gap_eV": 2.81, "band_gap_with_spin_orbit_eV": 2.25, "magnetic_order": "none"}, "run_times": {"this_property": ["HSE06 single point with band energies, 2 runs (8 atoms): 11 s (3×3×3 k-mesh, bands at 3 k-points) and 26 s (4×4×4 k-mesh, bands at 2 k-points) on 16 vCPUs (AMD EPYC).", "HSE06+SOC single point with band energies (8 atoms, 3×3×3 k-mesh, bands at 3 k-points): 98 s on 16 vCPUs (AMD EPYC).", "Together these used 36 vCPU-minutes."]}}